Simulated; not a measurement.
{"formula": "Gd2SnI2", "space_group": "P-3m1", "property": "Mössbauer parameters", "of": {"nucleus": "155Gd"}, "method": {"name": "r²SCAN+rVV10", "program": "dft", "known_error": "In our tests its isomer shifts missed 17 measured ones by 0.02 mm/s on average, of a range of 0.7."}, "notes": ["The parameters are for atoms at rest. Velocities are for the γ ray of 86.5 keV. The coupling is eQVzz, for the ground level's tabulated quadrupole moment Q of +1270 mb (Stone, IAEA, INDC(NDS)-0833, 2021).", "The isomer shift is against a source in SmPd₃, from the density at the nucleus by a straight line that is fitted to the measured shifts of 17 sites. Thirteen of those sites are in closely related silicides, and none is in an oxide. In our tests on three metals, Vzz was 0.4 to 1.6 times the measured one.", "Spin–orbit coupling is left out, which can move the gradients at and beside Gd, Sn and I. In our tests it moved some heavy elements' by next to nothing, and Bi's in Bi₂Se₃ by over half.", "The gradients are those of the magnetic state, whose order, uneven filling of the orbitals or slight distortion can give a site a gradient or an asymmetry that the structure's symmetry forbids.", "The remaining notes are on the crystal's structure and ground state.", "With spin–orbit coupling a gap in r²SCAN+rVV10 is usually too narrow, so it needn't be nearer the real one than the gap without.", "r²SCAN+rVV10 can choose the wrong magnetic order, or give one to a crystal that really has none."], "caution": "The crystal's structure or ground state is in some doubt; see the notes after the results.", "structure": {"cell": {"a": 4.399, "c": 10.733}, "sites": [["Gd", "2d", "1/3", "2/3", 0.1601], ["Sn", "1a", 0, 0, 0], ["I", "2d", "1/3", "2/3", 0.6597]], "relaxed_in": "r²SCAN+rVV10", "starting_structure": "a calculated one, made by putting other elements into a structure from the Materials Project or the Crystallography Open Database and relaxing it with the learned potential PET-OMat"}, "values": {"sites": {"Gd": {"isomer_shift_mm_per_s": 0.56, "quadrupole_coupling_mm_per_s": 0.25, "Vzz_1e21_V_per_m2": 0.56, "asymmetry": 0, "Vzz_axis": "along c"}}}, "ground_state": {"method": "r²SCAN+rVV10", "program": "dft", "energy_above_hull_meV_per_atom": 0, "magnetic_order": "antiferromagnetic"}, "notes_on_the_results": {"notes": ["No hyperfine field is given, since in our tests at Eu and Gd its contact part was 3 to 8 times the whole measured field.", "The remaining notes are on the crystal's structure and ground state.", "In r²SCAN+rVV10, a gap as narrow as this crystal's is often half the real one, or less."]}, "run_times": {"this_property": ["r²SCAN+rVV10 single point with electric field gradients (5 atoms, 243 k-points, spin-polarised): 82 s on 4 vCPUs (AMD EPYC)."]}}